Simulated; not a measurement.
{"material": "amorphous SiO₂/largely crystalline HfO₂ with an oxide layer of 75% Dy and 25% Cs", "family": "dipole layers between amorphous silica and largely crystalline hafnia", "design": {"dopant": "Dy", "codopant": "Cs", "share": 25}, "added_cations_1e14_per_cm2": {"Cs": 1.81, "Dy": 5.44}, "method": "Learned potentials made this structure. NEP89 quenched the two films, and PET-MAD relaxed them, and then, with every mass set to 25 u, melted the middle of the stack at 5000 K, held it at 3200 K for 4.5 ps, cooled it to 1400 K in 9 ps and then to 100 K, and relaxed it. r²SCAN in our DFT code at 500 eV (PAW, Γ point, dipole correction) then relaxed it for up to 12 steps, towards 0.12 eV/Å. Atoms tagged 0 stayed where the potentials put them, and those tagged 2 moved as one body. The undoped stacks' and crystalline oxides' values were calculated beforehand in our DFT code, with the same PAW files. A threshold shift is the vacuum step of a blank, which is the same stack with a layer of HfO₂, less this stack's. The learned potential is poor for open 4f shells, so it melted Y in place of Dy, and only the DFT relaxation tells the two apart. There Dy is trivalent, with its 4f electrons held in the core, so their levels are left out of the gap.", "check_against_measurements": "This method missed its check: for six elements, differences between mean shifts were 0.32 V off, where 0.25 was allowed and predicting no change gives 0.44. That supports a large change's direction, and not its size. The other quantities are unchecked. No measured shift was compared for Cs. Measured with Dy alone, in other stacks: about −0.25 V from a 1 nm cap, of which an unknown share reached the interface (Van Elshocht et al., Journal of Vacuum Science and Technology B 27, 209, 2009).", "limits": "There is no silicon channel, gate metal or fixed charge, and the layer was put at the interface by hand. The potentials have no explicit long-range electrostatics. PET-MAD's energies favour large dipoles more than r²SCAN's do, so it probably exaggerates differences between layers. The slab's free faces can set its gap. The melt's height is fixed by an assumed volume for each oxide, which the added thickness mostly repeats.", "note": "This is one small glass. Its step scatters from glass to glass by 0.6 to 1.2 V, depending on the layer, so only the mean of many is a prediction. A state's shares are as our DFT code divides it among the atoms, and another division would give other shares.", "caution": "Some of these results are doubtful; see the notes after them.", "zero_of_the_shifts": "The blank only adds HfO₂ to HfO₂, which should shift nothing, yet its vacuum step lies 0.26 ± 0.05 V from that of the stack with no layer, for an unknown cause. So the zero of these shifts is unsure by about that much, and those from the blank were mostly more negative than the measured ones.", "threshold_shift_of_all_cells_V": {"mean": -0.76, "standard_error": 0.079, "cells": 125, "mean_from_the_stack_with_no_layer": -0.489}, "r2SCAN": {"vacuum_step_hafnia_less_silica_eV": 0.427, "slab_gap_eV": 3.817, "highest_filled_state_shares": {"Si": 0.0, "O": 0.96, "Hf": 0.04, "Dy": 0.0, "Cs": 0.0}, "lowest_empty_state_shares": {"Si": 0.22, "O": 0.68, "Hf": 0.02, "Dy": 0.06, "Cs": 0.02}, "threshold_shift_V": -1.846, "largest_force_left_eV_per_angstrom": 0.062, "dopants": {"Cs": {"effective_coordination_number": 7.43, "oxygen_bond_angstrom": 3.221, "share_of_its_oxygens_on_Si": 0.88, "share_of_its_oxygens_on_Hf": 0.06}, "Dy": {"effective_coordination_number": 5.5, "oxygen_bond_angstrom": 2.244, "share_of_its_oxygens_on_Si": 0.36, "share_of_its_oxygens_on_Hf": 0.6}}, "Si_O_Si_bridges": 43, "oxygens_on_one_Si": 10, "O_O_bonds": 0}, "structure_from_the_learned_potentials": {"cell_angstrom": [10.5, 10.5, 30.0], "elements": "Si O O Si Si Si Si O O Si Si O Si O O O O O O Si O O Si O O O O Si O Si O Si O O O O O O Si O O O Si O Si O Si Si O Si O Si Si O O Si O O O O O O O Si O Si O O O O O O O O O Hf Hf Hf O O O Hf O Hf O Hf O Hf Hf Hf O O O Hf O O Hf Hf O O Hf Hf O O O Hf O O Hf O O Hf O O O O O Hf Hf O O Hf O O Hf O O Hf Hf O O O O O O O O O O O Hf O O O Dy O O O O Dy O Cs Dy Cs O Dy O Dy Dy O O O", "tags": "000110000011010101110110011001011111011101001111100011011110010010101010121212222212222122112112112121211122111211212122112212222111211211211122111111111111111111", "positions_angstrom": [[0.76, 0.581, 6.16], [4.452, 4.374, 8.326], [8.65, 3.185, 7.049], [4.153, 2.573, 11.39], [9.422, 4.248, 10.85], [4.683, 7.5, 6.859], [5.706, 1.906, 6.252], [0.191, 9.733, 6.867], [2.17, 0.05, 5.508], [8.631, 1.666, 6.46], [8.013, 6.958, 11.031], [2.799, 10.092, 10.945], [9.533, 9.768, 8.009], [6.645, 2.529, 14.565], [4.379, 6.017, 6.247], [0.377, 4.086, 11.664], [1.183, 1.844, 7.085], [0.27, 1.301, 12.477], [8.48, 5.434, 11.39], [7.107, 2.465, 16.119], [5.341, 3.475, 5.988], [5.274, 9.913, 9.741], [5.363, 3.392, 14.003], [3.704, 10.429, 7.762], [3.813, 7.754, 8.215], [4.59, 9.927, 12.451], [9.461, 7.673, 10.707], [9.352, 4.511, 7.653], [2.787, 3.875, 6.349], [10.24, 2.841, 12.601], [4.206, 8.718, 5.869], [8.412, 5.48, 16.69], [10.159, 9.902, 9.507], [4.141, 3.001, 15.033], [2.696, 4.996, 16.743], [3.964, 7.775, 10.748], [7.197, 1.58, 5.71], [7.189, 7.556, 12.268], [3.207, 4.378, 9.393], [5.578, 4.968, 13.926], [8.646, 0.603, 7.702], [3.659, 4.011, 10.886], [1.56, 3.396, 7.297], [2.054, 3.38, 8.842], [2.924, 7.382, 9.527], [3.062, 1.798, 12.321], [0.164, 8.728, 10.514], [3.091, 0.205, 12.44], [1.481, 8.075, 9.804], [7.62, 7.162, 8.008], [9.89, 1.242, 5.467], [4.726, 0.668, 8.793], [4.282, 9.343, 10.907], [2.101, 10.289, 13.677], [8.622, 8.436, 8.005], [0.443, 10.372, 13.236], [7.223, 6.923, 9.576], [4.375, 1.704, 10.03], [5.35, 2.772, 12.445], [9.582, 4.357, 9.249], [0.354, 4.46, 7.018], [0.375, 9.263, 12.038], [4.675, 0.869, 5.533], [4.265, 4.461, 6.702], [10.062, 10.098, 14.508], [3.661, 10.243, 6.137], [2.558, 5.835, 9.495], [8.454, 5.859, 7.424], [10.178, 3.258, 14.124], [5.608, 1.663, 7.87], [8.875, 2.87, 11.601], [6.298, 7.531, 7.121], [10.222, 4.984, 20.847], [6.654, 1.589, 24.531], [7.774, 8.408, 20.049], [5.216, 1.588, 23.005], [3.478, 3.341, 20.44], [10.472, 5.083, 23.001], [6.328, 10.337, 22.718], [9.099, 5.082, 24.469], [3.803, 6.843, 22.526], [10.466, 1.587, 23.002], [7.708, 5.174, 20.598], [5.214, 8.589, 23.011], [3.801, 10.341, 22.523], [7.802, 10.336, 24.103], [9.061, 3.328, 22.518], [3.725, 6.954, 20.385], [7.804, 6.836, 24.103], [7.805, 3.333, 24.101], [10.257, 3.162, 18.718], [2.379, 10.398, 18.571], [3.843, 8.593, 24.483], [9.0, 6.757, 20.403], [5.016, 5.175, 20.829], [9.054, 6.838, 22.518], [3.662, 10.287, 20.364], [8.849, 10.345, 20.398], [1.402, 8.588, 24.53], [7.585, 0.086, 18.726], [2.552, 6.838, 24.108], [6.29, 4.99, 19.158], [6.337, 3.336, 22.71], [2.476, 3.001, 18.446], [7.434, 3.292, 18.96], [8.932, 3.335, 20.388], [1.088, 3.335, 22.71], [6.66, 5.084, 24.531], [4.003, 3.422, 17.032], [10.244, 1.574, 20.805], [10.025, 5.154, 16.74], [2.553, 3.335, 24.104], [2.541, 5.11, 20.288], [2.52, 8.601, 20.633], [1.081, 6.837, 22.717], [4.527, 7.596, 15.547], [1.079, 10.339, 22.717], [6.423, 8.808, 18.631], [2.549, 10.339, 24.107], [9.095, 8.588, 24.473], [10.142, 10.415, 18.824], [6.282, 1.596, 19.253], [3.844, 1.588, 24.479], [3.81, 3.334, 22.522], [3.984, 6.526, 17.064], [6.329, 6.838, 22.72], [1.408, 5.085, 24.53], [10.466, 8.588, 23.003], [5.221, 5.085, 23.006], [10.137, 8.627, 20.913], [2.427, 1.563, 20.574], [0.892, 1.365, 16.828], [9.051, 10.338, 22.516], [2.633, 7.079, 18.486], [4.972, 1.538, 20.856], [6.655, 8.587, 24.533], [7.713, 1.568, 20.738], [7.3, 8.746, 16.9], [1.402, 1.591, 24.532], [5.208, 6.986, 18.766], [1.033, 1.522, 19.049], [5.846, 2.083, 17.06], [3.848, 5.086, 24.475], [9.095, 1.582, 24.476], [1.074, 5.111, 18.593], [5.008, 8.609, 20.859], [10.287, 6.816, 18.927], [7.873, 3.902, 16.392], [7.775, 5.998, 18.092], [9.122, 9.925, 16.742], [4.901, 3.331, 19.012], [7.501, 0.386, 12.38], [2.096, 10.227, 16.353], [0.378, 6.529, 14.211], [0.668, 8.87, 16.788], [6.3, 6.891, 14.299], [5.044, 10.334, 18.816], [0.994, 8.582, 19.064], [10.035, 2.968, 16.258], [8.033, 6.354, 15.4], [8.368, 1.451, 16.23], [5.279, 4.967, 17.135]]}, "structure_after_r2SCAN": {"cell_angstrom": [10.5, 10.5, 30.0], "elements": "Si O O Si Si Si Si O O Si Si O Si O O O O O O Si O O Si O O O O Si O Si O Si O O O O O O Si O O O Si O Si O Si Si O Si O Si Si O O Si O O O O O O O Si O Si O O O O O O O O O Hf Hf Hf O O O Hf O Hf O Hf O Hf Hf Hf O O O Hf O O Hf Hf O O Hf Hf O O O Hf O O Hf O O Hf O O O O O Hf Hf O O Hf O O Hf O O Hf Hf O O O O O O O O O O O Hf O O O Dy O O O O Dy O Cs Dy Cs O Dy O Dy Dy O O O", "tags": "000110000011010101110110011001011111011101001111100011011110010010101010121212222212222122112112112121211122111211212122112212222111211211211122111111111111111111", "positions_angstrom": [[0.76, 0.581, 6.16], [4.452, 4.374, 8.326], [8.65, 3.185, 7.049], [4.363, 2.619, 11.333], [9.53, 4.206, 10.839], [4.683, 7.5, 6.859], [5.706, 1.906, 6.252], [0.191, 9.733, 6.867], [2.17, 0.05, 5.508], [8.631, 1.666, 6.46], [8.173, 6.893, 10.962], [2.926, 10.163, 10.848], [9.533, 9.768, 8.009], [7.308, 2.464, 14.066], [4.379, 6.017, 6.247], [0.577, 4.009, 11.417], [1.183, 1.844, 7.085], [0.521, 1.125, 12.088], [8.592, 5.379, 11.403], [7.816, 2.349, 15.614], [5.341, 3.475, 5.988], [5.337, 9.9, 9.679], [6.034, 3.424, 13.631], [3.704, 10.429, 7.762], [3.813, 7.754, 8.215], [4.707, 9.897, 12.374], [9.619, 7.504, 10.479], [9.352, 4.511, 7.653], [2.787, 3.875, 6.349], [10.581, 2.687, 12.342], [4.206, 8.718, 5.869], [9.212, 5.305, 16.191], [10.149, 9.889, 9.502], [4.809, 2.946, 14.595], [3.369, 4.798, 16.289], [3.961, 7.765, 10.737], [7.197, 1.58, 5.71], [7.473, 7.647, 12.175], [3.212, 4.363, 9.409], [6.298, 4.991, 13.656], [8.646, 0.603, 7.702], [3.705, 4.015, 10.891], [1.56, 3.396, 7.297], [2.054, 3.38, 8.842], [2.949, 7.359, 9.504], [3.375, 1.837, 12.371], [0.239, 8.643, 10.374], [3.257, 0.251, 12.346], [1.542, 8.121, 9.578], [7.62, 7.162, 8.008], [9.89, 1.242, 5.467], [4.726, 0.668, 8.793], [4.358, 9.317, 10.854], [2.235, 10.245, 13.507], [8.622, 8.436, 8.005], [0.612, 10.251, 12.977], [7.264, 6.873, 9.571], [4.385, 1.728, 9.975], [5.757, 2.851, 12.075], [9.582, 4.357, 9.249], [0.354, 4.46, 7.018], [0.59, 9.053, 11.882], [4.675, 0.869, 5.533], [4.265, 4.461, 6.702], [10.091, 9.994, 14.121], [3.661, 10.243, 6.137], [2.563, 5.822, 9.516], [8.454, 5.859, 7.424], [10.835, 3.051, 13.841], [5.608, 1.663, 7.87], [9.083, 2.795, 11.567], [6.298, 7.531, 7.121], [11.044, 4.782, 20.281], [7.504, 1.384, 23.991], [8.555, 8.19, 19.498], [6.065, 1.382, 22.465], [4.281, 3.123, 19.939], [11.321, 4.878, 22.461], [7.178, 10.131, 22.178], [9.948, 4.877, 23.929], [4.652, 6.638, 21.985], [11.316, 1.382, 22.462], [8.514, 4.953, 20.059], [6.063, 8.384, 22.47], [4.65, 10.136, 21.982], [8.651, 10.131, 23.563], [9.91, 3.122, 21.977], [4.485, 6.735, 19.89], [8.654, 6.63, 23.563], [8.654, 3.127, 23.561], [11.026, 2.929, 18.244], [3.136, 10.165, 18.096], [4.692, 8.388, 23.943], [9.77, 6.554, 19.88], [5.841, 4.978, 20.305], [9.904, 6.632, 21.978], [4.439, 10.081, 19.86], [9.628, 10.121, 19.869], [2.252, 8.383, 23.99], [8.318, -0.183, 18.178], [3.401, 6.632, 23.567], [7.064, 4.783, 18.624], [7.187, 3.131, 22.17], [3.227, 2.819, 18.027], [8.215, 3.087, 18.422], [9.708, 3.124, 19.868], [1.937, 3.13, 22.17], [7.509, 4.878, 23.99], [4.702, 3.251, 16.579], [11.052, 1.349, 20.292], [10.793, 4.904, 16.314], [3.403, 3.13, 23.564], [3.36, 4.912, 19.813], [3.309, 8.397, 20.132], [1.93, 6.632, 22.177], [5.009, 7.579, 15.21], [1.928, 10.133, 22.176], [7.082, 8.586, 18.181], [3.399, 10.133, 23.567], [9.944, 8.382, 23.933], [10.883, 10.234, 18.288], [7.06, 1.391, 18.701], [4.694, 1.383, 23.939], [4.659, 3.129, 21.981], [4.624, 6.334, 16.622], [7.179, 6.633, 22.179], [2.257, 4.88, 23.99], [11.315, 8.383, 22.463], [6.07, 4.88, 22.466], [10.928, 8.428, 20.371], [3.231, 1.336, 20.094], [1.766, 1.203, 16.347], [9.9, 10.133, 21.976], [3.313, 6.859, 18.035], [5.788, 1.344, 20.317], [7.504, 8.381, 23.993], [8.511, 1.346, 20.169], [7.78, 8.466, 16.323], [2.251, 1.386, 23.991], [5.911, 6.778, 18.265], [1.831, 1.302, 18.571], [6.552, 1.933, 16.537], [4.697, 4.881, 23.935], [9.944, 1.377, 23.936], [1.812, 4.906, 18.17], [5.837, 8.422, 20.285], [11.02, 6.629, 18.382], [8.582, 3.776, 15.876], [8.512, 5.828, 17.566], [9.675, 9.678, 16.301], [5.682, 3.136, 18.502], [7.69, 0.259, 12.052], [2.873, 9.973, 15.913], [1.369, 6.157, 13.857], [1.318, 8.729, 16.241], [7.025, 6.94, 14.255], [5.783, 10.158, 18.283], [1.737, 8.384, 18.554], [10.747, 2.709, 15.946], [8.932, 6.243, 14.925], [9.028, 1.3, 15.833], [5.972, 4.811, 16.638]]}, "notes_on_the_results": {"known_limit": "Where our DFT code holds a lanthanide's 4f shell in the core, it uses pslibrary's PAW files with an added f projector. That projector was set by agreement with VASP, so a repeat in VASP isn't wholly independent. "}, "run_times": ["melt and quench of 2 cells with the learned potential PET-MAD, 64 runs (162 atoms): 1,912 to 5,877 s each on 4 vCPUs (AMD EPYC, Intel Xeon).", "r²SCAN relaxation in our DFT code, 126 runs (162 atoms): 134 to 1,678 s each on 16 vCPUs (AMD EPYC, Intel Xeon).", "HSE06 single point in our DFT code, 4 runs (162 atoms): 499 to 772 s each on 16 vCPUs (AMD EPYC)."]}